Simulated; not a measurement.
{"formula": "CuPdO2", "space_group": "Pmna", "property": "altermagnetism and spin splitting", "method": {"name": "r²SCAN+U (U = 3 eV on Cu)", "program": "dft", "known_error": "Its classing of a given order agreed with a second analysis for all 137 antiferromagnets in our tests, so it is as sure as the calculated order and structure."}, "notes": ["The remaining notes are on the crystal's structure and ground state.", "In our tests on ten oxides and oxychlorides of divalent Cu, the gap in r²SCAN with a U missed measured ones by 0.4 eV on average, and was from 1.0 too narrow to 0.4 too wide.", "r²SCAN+U can choose the wrong magnetic order, or give one to a crystal that really has none.", "Where Cu is beyond divalent, the gap and the moments can be false: r²SCAN with a U gave both to LaCuO₃, whose films are paramagnetic metals (Wang et al., arXiv:2504.07369, 2025)."], "values": {"is_altermagnet": false, "largest_spin_moment_within_a_sphere_μB": 0.64, "best_other_order_less_best_altermagnet_meV_per_magnetic_atom": -5.4}, "structure": {"cell": {"a": 5.258, "b": 4.183, "c": 4.219}, "sites": [["Cu", "2a", 0, 0, 0], ["Pd", "2c", 0.5, 0.5, 0], ["O", "4g", 0.25, 0.2359, 0.25]], "relaxed_in": "r²SCAN+U (U = 3 eV on Cu)", "starting_structure": "a calculated one from the Materials Project"}, "ground_state": {"method": "r²SCAN+U", "program": "dft", "energy_above_hull_meV_per_atom": 0, "magnetic_order": "antiferromagnetic"}, "notes_on_the_results": {"notes": ["In the calculated order, spins are opposed in all of the Cu–Cu pairs at 3.37 Å and in all at 4.18 Å. The real crystal's pattern can be another.", "It isn't an altermagnet, since a translation takes one spin's atoms to the other's, which makes the two spins' bands the same at every k-point. Of the orders that were searched, the best altermagnet lies 5.4 meV per Cu higher. That compares the best order of each sort on the structure and k-points of the search's rougher runs, and so leaves out what each gains by relaxing."]}}